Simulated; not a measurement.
{"material": "amorphous Ga₂₅Ag₅Te₇₀", "family": "selector and phase-change alloys", "design": {"base": "Te", "second": "Ga", "second_percent": 25, "third": "Ag", "third_percent": 5, "fourth": null, "fourth_percent": 0}, "nominal_atomic_percent": {"Ag": 5.0, "Ga": 25.0, "Te": 70.0}, "method": "One cell of this glass, which learned potentials quenched from the melt and DFT then relaxed. One cell's values scatter about the glass's. The melts were cooled under a load, which was chosen to bring six trial glasses near their measured densities. So fast a quench leaves more disorder than a real glass has, and the composition may really crystallise or unmix. VASP then calculated the cells in r²SCAN+rVV10 at one k-point, without spin. A cell counts as relaxed if no force is over 0.15 eV/Å. A learned potential proposes how the ions follow a strain or a field, and directions in which it slides are pinned. That can leave one cell's modulus a fifth too high. The moduli are Voigt's averages, an upper bound. Neighbours are counted within 0.4 Å of the sum of their covalent radii but not across four-membered rings, and their means are over the atoms. The mean bond length averages each kind of bond's median. The formation energy is from the elements' crystals and molecules, whose runs had their own cutoff and k-meshes, with no correction. The electrons' responses are plain r²SCAN's. The spectrum is of independent electrons on a finer mesh, with the empty bands raised by HSE06's shift. Tauc's line is fitted where α is 100,000 to 400,000 per cm. The index is at 1550 nm, from that spectrum alone. The index leaves out the defects' absorption, below the Tauc gap or under 0.25 eV in r²SCAN. A nearly gapless cell's index can be a fifth from the others'.", "check_against_measurements": {"summary": "Against measurements on chalcogenide films and glasses, this method's mean error, and its root-mean-square error in a change, were: density 3% low and 4% (32 cases, and 1 with no value); Young's modulus 14% low and 20% (32 cases); index 7% high and 11% (18 cases); dielectric constant κ 4% high and 24% (8 cases, and 2 with no value); Tauc gap 22% low and 29% (27 cases). Over amorphous materials of all sorts, they were 1% high and 2% for 50 bond lengths, and 1% high and 13% for 53 coordination numbers. Between like materials the Tauc gap did no better than predicting no change. There were too few cases to judge dielectric constant κ. No formation energy or thermal conductivity was compared.", "properties": {"density": {"bar": "met", "least_change_taken_as_resolved": "10%"}, "Young's modulus": {"bar": "missed, with an error in a change of 20%, against a bar of 13% and 44% for predicting no change", "least_change_taken_as_resolved": "22%"}, "refractive index": {"bar": "missed, with an error in a change of 11%, against a bar of 3.5% and 22% for predicting no change", "least_change_taken_as_resolved": "13%"}, "mean bond length": {"bar": "missed, with an error in a change of 2.7% among films, against a bar of 2% and 22% for predicting no change", "least_change_taken_as_resolved": "4%"}, "mean coordination number": {"bar": "missed, with an error in a change of 13% (15% among films), against a bar of 10% and 69% for predicting no change", "least_change_taken_as_resolved": "17%"}}, "failed": {"Tauc gap, between like materials": "an error in a change of 29%, against a bar of 9% and 24% for predicting no change"}}, "atoms_in_the_cell": {"Ag": 5, "Ga": 25, "Te": 70}, "density_g_per_cm3": 5.777, "youngs_modulus_gpa": 29.994, "mean_coordination": 3.22, "mean_bond_length_angstrom": 2.751, "formation_energy_ev_per_atom": -0.154, "bulk_modulus_gpa": 22.264, "shear_modulus_gpa": 11.758, "failures": [], "structure_from_the_learned_potential": {"cubic_cell_side_angstrom": 14.534, "positions_angstrom": {"Ag": [[6.586, 4.17, 7.023], [9.981, 8.599, 7.5], [12.182, 9.729, 9.182], [6.122, 1.601, 13.735], [10.607, 3.509, 10.805]], "Ga": [[9.575, 2.691, 14.412], [5.905, 13.647, 10.254], [14.16, 4.642, 13.644], [0.274, 7.737, 7.551], [7.257, 12.515, 1.07], [12.373, 10.876, 0.675], [0.595, 5.5, 2.606], [11.51, 0.725, 9.208], [12.631, 6.793, 10.782], [7.694, 0.402, 6.669], [9.174, 9.048, 2.253], [8.07, 14.028, 11.473], [9.113, 10.433, 12.922], [10.141, 2.104, 4.075], [12.103, 10.594, 4.89], [7.044, 4.906, 2.409], [0.131, 0.316, 14.371], [1.664, 13.123, 10.594], [0.526, 1.343, 7.787], [4.927, 12.859, 6.211], [8.816, 7.42, 10.885], [7.307, 7.478, 4.927], [1.401, 8.41, 0.797], [5.934, 7.089, 8.135], [1.159, 8.042, 11.525]], "Te": [[4.022, 13.806, 13.307], [6.58, 7.364, 12.307], [3.962, 5.488, 0.309], [0.359, 5.43, 11.274], [2.623, 7.208, 2.827], [0.105, 10.421, 1.81], [5.225, 6.226, 5.78], [2.667, 9.819, 5.104], [6.864, 7.701, 2.364], [10.556, 8.968, 0.016], [6.941, 12.758, 7.933], [1.808, 1.258, 5.5], [13.33, 9.12, 11.817], [9.516, 9.887, 10.433], [11.233, 8.377, 3.768], [5.538, 0.666, 5.116], [1.954, 1.17, 10.12], [6.413, 4.509, 11.093], [9.922, 14.437, 5.493], [4.79, 1.409, 9.68], [5.588, 9.611, 8.186], [4.15, 2.744, 6.611], [7.744, 2.222, 8.51], [1.256, 2.95, 2.439], [4.358, 6.277, 10.093], [0.631, 13.4, 4.336], [2.573, 4.544, 8.51], [7.554, 9.779, 6.226], [1.273, 12.73, 13.265], [13.638, 3.453, 8.375], [8.488, 2.064, 12.139], [12.249, 0.336, 13.34], [10.059, 13.317, 9.947], [8.043, 3.655, 4.592], [10.968, 11.218, 7.076], [6.678, 0.501, 1.67], [13.124, 1.996, 10.904], [13.686, 14.517, 2.246], [13.886, 6.743, 0.618], [9.68, 0.908, 1.748], [10.606, 5.901, 12.1], [14.441, 9.114, 5.302], [8.548, 5.044, 0.312], [14.149, 12.034, 9.352], [1.453, 2.676, 14.196], [4.398, 3.526, 12.742], [12.622, 2.569, 4.772], [8.44, 6.366, 8.501], [2.066, 8.725, 9.173], [3.304, 12.113, 2.623], [10.891, 5.134, 2.238], [12.727, 12.116, 12.86], [9.064, 12.899, 13.726], [3.984, 11.906, 10.718], [2.951, 8.607, 13.279], [13.239, 13.976, 7.571], [11.448, 12.339, 2.765], [12.175, 3.297, 0.304], [3.684, 0.11, 1.515], [8.68, 11.495, 3.147], [12.386, 6.942, 8.178], [2.504, 12.11, 6.78], [5.325, 10.802, 0.622], [13.092, 5.273, 4.368], [1.512, 5.748, 6.291], [10.609, 2.924, 8.097], [5.561, 11.072, 4.308], [9.639, 6.114, 4.927], [6.536, 10.198, 12.627], [4.716, 3.833, 2.403]]}}, "structure_relaxed_by_dft": {"cubic_cell_side_angstrom": 14.772, "positions_angstrom": {"Ag": [[6.836, 4.367, 7.109], [10.065, 8.848, 7.685], [12.295, 9.977, 9.411], [6.347, 2.029, 14.126], [10.602, 3.579, 10.95]], "Ga": [[9.764, 2.699, 14.581], [5.892, 13.998, 10.375], [14.44, 4.584, 13.824], [0.251, 7.888, 7.722], [7.554, 12.801, 1.043], [12.514, 11.025, 0.637], [0.594, 5.534, 2.591], [11.626, 0.751, 9.357], [12.876, 6.906, 10.994], [7.726, 0.457, 6.649], [9.325, 9.238, 2.269], [8.117, 14.308, 11.545], [9.133, 10.6, 13.141], [10.276, 2.149, 4.079], [12.338, 10.624, 4.97], [7.227, 4.97, 2.416], [0.092, 0.197, 14.613], [1.63, 13.321, 10.836], [0.557, 1.542, 8.275], [4.98, 13.084, 6.286], [8.974, 7.494, 11.107], [7.508, 7.558, 5.005], [1.339, 8.453, 0.728], [6.119, 7.301, 8.263], [1.184, 8.117, 11.734]], "Te": [[4.044, 13.778, 13.548], [6.68, 7.251, 12.476], [3.964, 5.655, 0.426], [0.374, 5.494, 11.448], [2.608, 7.322, 2.79], [14.703, 10.335, 1.818], [5.38, 6.386, 5.926], [2.758, 9.95, 5.166], [7.078, 7.756, 2.424], [10.637, 9.15, 14.765], [6.984, 13.078, 8.018], [1.938, 1.486, 6.069], [13.615, 9.221, 12.038], [9.641, 9.982, 10.682], [11.364, 8.449, 3.779], [5.559, 0.614, 5.06], [1.881, 1.206, 10.647], [6.326, 4.586, 11.201], [9.981, 14.711, 5.506], [4.602, 1.447, 9.872], [5.898, 9.851, 8.344], [4.332, 2.905, 6.442], [7.788, 2.281, 8.523], [1.278, 2.995, 2.492], [4.359, 6.482, 10.124], [1.083, 13.464, 4.263], [2.756, 4.619, 8.441], [7.692, 9.991, 6.198], [1.3, 12.83, 13.52], [13.688, 3.549, 8.685], [8.594, 2.085, 12.332], [12.454, 0.208, 13.568], [10.12, 13.556, 9.996], [8.203, 3.735, 4.59], [11.178, 11.354, 7.134], [6.899, 0.557, 1.637], [13.202, 2.02, 11.1], [14.063, 14.575, 2.304], [14.133, 6.693, 0.538], [9.862, 0.935, 1.719], [10.823, 5.965, 12.25], [14.718, 9.21, 5.426], [8.781, 5.085, 0.313], [14.298, 12.31, 9.541], [1.465, 2.591, 14.517], [4.418, 3.681, 13.049], [12.736, 2.606, 4.886], [8.638, 6.592, 8.638], [2.115, 8.792, 9.354], [3.077, 12.453, 2.591], [11.171, 5.1, 2.188], [12.896, 12.264, 13.058], [9.197, 13.118, 13.796], [4.02, 12.179, 10.826], [2.971, 8.664, 13.51], [13.558, 14.338, 7.773], [11.746, 12.521, 2.805], [12.403, 3.261, 0.261], [3.83, 0.142, 1.425], [8.954, 11.71, 3.15], [12.587, 7.222, 8.42], [2.527, 12.28, 6.806], [5.823, 10.85, 0.861], [13.313, 5.291, 4.371], [1.434, 5.897, 6.425], [10.599, 2.934, 8.246], [5.575, 11.169, 4.453], [9.84, 6.241, 5.018], [6.52, 10.248, 12.999], [4.857, 3.979, 2.457]]}}, "run_times": ["melt and quench on the learned potential PET-MAD-S 1.6 (with VASP's single points, to correct its pressure), 6 runs (100 atoms): 4,055 to 6,390 s each on 4 vCPUs (AMD EPYC).", "r²SCAN+rVV10 relaxation in VASP, 6 runs (100 atoms): 796 to 1,926 s each on 16 vCPUs (AMD EPYC, Intel Xeon).", "a step, with no result, 4 runs: 144 to 19,903 s each on 16 vCPUs (AMD EPYC).", "r²SCAN+rVV10 elastic constants in VASP, 6 runs (100 atoms): 1,000 to 1,847 s each on 16 vCPUs (AMD EPYC, Intel Xeon).", "HSE06 levels in VASP, 4 runs (100 atoms): 252 to 369 s each on 16 vCPUs (AMD EPYC, Intel Xeon).", "r²SCAN optical spectrum in VASP, 4 runs (100 atoms): 491 to 1,449 s each on 16 vCPUs (AMD EPYC, Intel Xeon)."]}